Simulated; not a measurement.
{"formula": "Ti8NiBi2", "space_group": "C2/m", "property": "relaxed structure and formation energy", "method": {"name": "r²SCAN", "program": "dft", "known_error": "On alloys and other crystals with few anions or none in our tests, it missed measured formation enthalpies by 0.05 eV per atom and volumes by 1.5% on average. Its competing phases and elements may have used any of our builds. Put on one zero, their energies agreed within 0.13 meV per atom in nine of ten, but about one magnetic run in fifty ended in another state."}, "notes": ["A learned potential took the relaxation's first steps, and DFT finished it. No distortion of lower symmetry was looked for, except any that an order of spins or orbitals brings, so the crystal may be unstable against one.", "The values with spin–orbit coupling rest on a further run, with no atom moved and the spins started along c. All the others leave it out. In our tests on four compounds of Pb, formation energies lay 0.12 eV per atom below measured enthalpies on average without the coupling, and 0.03 below with it.", "The hull is built from a list of measured and predicted phases of these elements, in the same method. Most of those were relaxed by a learned potential and then loosely by DFT, which in a few left the potential's cell as it was.", "In our tests the cohesive energies of 22 transition metals missed by 0.4 eV per atom on average, and a compound carries its elements' errors in proportion.", "Without spin–orbit coupling, which lowers free atoms of Tl, Pb, Bi and Po, the cohesive energy is too high.", "The states at the Fermi level are averaged over about 0.1 eV.", "A label such as Ti1 counts that element's sites, in the structure's order.", "The formation energy is relative to ω-Ti (lower in r²SCAN than its usual form), ferromagnetic fcc Ni and rhombohedral Bi.", "Our list of phases has no other structure of this formula, so none was compared.", "r²SCAN can give a metal moments that are too large, or that the real one lacks, and can choose the wrong order."], "caution": "Some of these results are doubtful; see the notes after them.", "structure": {"cell": {"a": 15.166, "b": 4.742, "c": 5.42, "beta": 91.95}, "sites": [["Ti", "4i", 0.0803, 0, 0.575], ["Ti", "4i", 0.1517, 0, 0.124], ["Ti", "4i", 0.2686, 0, 0.6516], ["Ti", "4i", 0.4572, 0, 0.7276], ["Ni", "2a", 0, 0, 0], ["Bi", "4i", 0.3466, 0, 0.1812]], "relaxed_in": "r²SCAN", "before_relaxation": {"source": "a calculated one from the Alexandria database", "space_group": "C2/m", "cell": {"a": 15.309, "b": 4.727, "c": 5.427, "beta": 91.88}, "sites": [["Ti", "4i", 0.0806, 0, 0.5747], ["Ti", "4i", 0.153, 0, 0.1275], ["Ti", "4i", 0.2681, 0, 0.6567], ["Ti", "4i", 0.4569, 0, 0.7267], ["Ni", "2a", 0, 0, 0], ["Bi", "4i", 0.3461, 0, 0.1852]]}}, "values": {"formation_energy_eV_per_atom": -0.138, "energy_above_hull_meV_per_atom": 80, "cohesive_energy_eV_per_atom": 4.38, "band_gap_eV": 0.0, "states_at_fermi_level_per_eV_per_atom": 0.79, "unenhanced_sommerfeld_coefficient_mJ_per_K2_per_mol_of_atoms": 1.86, "density_g_per_cm3": 7.33, "volume_Å3_per_atom": 17.71, "magnetic_order": "antiferromagnetic", "kind_of_order_is_decided_in_this_method": false, "net_moment_μB_per_formula_unit": 0.0, "formation_energy_with_spin_orbit_eV_per_atom": -0.114, "band_gap_with_spin_orbit_eV": 0.0, "states_at_fermi_level_with_spin_orbit_per_eV_per_atom": 0.79, "dimensions_of_bonding": 3, "is_polar": false, "nearest_neighbours_Å": {"Ti–Ni": 2.38, "Ti–Ti": 2.54, "Ti–Bi": 2.85}, "neighbours": {"Ti1": "8 Ti at 2.54 to 3.15 Å, 1 Ni at 2.64 Å and 2 Bi at 2.92 Å", "Ti2": "1 Ni at 2.38 Å, 8 Ti at 2.71 to 3.31 Å and 3 Bi (2 at 2.89 and 1 at 2.96 Å) [distorted anticuboctahedron]", "Ti3": "4 Bi (1 at 2.85, 1 at 3.07 and 2 at 3.10 Å) and 8 Ti at 2.87 to 3.31 Å", "Ti4": "9 Ti at 2.83 to 3.19 Å, 2 Ni at 2.86 Å and 3 Bi (1 at 3.00, 1 at 3.02 and 1 at 3.35 Å)", "Ni": "8 Ti (2 at 2.38, 2 at 2.64 and 4 at 2.86 Å) [cube]", "Bi": "12 Ti at 2.85 to 3.35 Å"}, "shortest_distances_of_other_pairs_Å": {"Ni–Bi": 3.49}, "lowest_mixture_of_other_formulas": [{"formula": "Ti4NiBi2", "space_group": "I4/mcm", "share_of_atoms": 0.636, "formation_energy_eV_per_atom": -0.341, "structure_is_from": "the Materials Project"}, {"formula": "Ti", "share_of_atoms": 0.364}], "energy_above_that_mixture_meV_per_atom": 80}, "notes_on_the_results": {"notes": ["The magnetic order is undecided, since the lowest states are too close to rank with confidence."]}, "run_times": {"relaxation_and_ground_state": ["The learned potential PET-OMat, first guess at the structure, which DFT may not use (11 atoms): 8 s on 4 vCPUs (Intel Xeon).", "r²SCAN single point (11 atoms, 60 k-points, spin-polarised): 7.5 min on 4 vCPUs (Intel Xeon).", "r²SCAN single point, 2 runs (11 atoms, 240 k-points, spin-polarised, light settings): 61 s to 2.4 min each on 16 vCPUs (AMD EPYC).", "r²SCAN relaxation, 7 runs: from 20 s (11 atoms, 192 k-points, 9 steps) to 2.5 min (11 atoms, 192 k-points, spin-polarised, 13 steps) on 16 vCPUs (AMD EPYC), summing to 7.6 min.", "r²SCAN single point (11 atoms, 240 k-points, light settings): 24 s on 4 vCPUs (AMD EPYC).", "r²SCAN single point, 53 runs (spin-polarised): from 12 s to 2.5 min (both of those: 11 atoms, 240 k-points, light settings) on 16 vCPUs, summing to 37 min.", "r²SCAN single point with band energies (22 atoms, 288 k-points, bands at 178 k-points, spin-polarised): 2.3 min on 16 vCPUs (AMD EPYC).", "r²SCAN single point with density of states (22 atoms, 48 k-points, 384-point k-mesh for the density of states, spin-polarised): 57 s on 16 vCPUs (AMD EPYC).", "r²SCAN+SOC single point with density of states (22 atoms, 48 k-points, 384-point k-mesh for the density of states): 2.9 min on 16 vCPUs (AMD EPYC).", "Together these used 15 vCPU-hours."]}}